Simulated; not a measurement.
{"formula": "La2AuGe3", "space_group": "C2/m", "property": "optical response and colour of a metal", "method": {"name": "r²SCAN", "program": "dft", "known_error": "In our tests on 21 metals, its reflectance near 633 nm missed the measured one by 4 percentage points in the median, but by 19 to 28 in copper, TiN and AuAl₂, and in an earlier test by 38 in VN."}, "notes": ["The spectrum is that of independent particles, without local fields or spin–orbit coupling. The free electrons' damping isn't calculated, but taken as 0.1 eV. The transitions between bands are smeared by 0.1 eV, and their lifetimes, which would smooth peaks and dips, are left out.", "A reflectance is a flat surface's at normal incidence, and the colour is that of its mirror reflection in daylight. They and ε are means over polarisations. The film is free-standing and has that mean ε, and the sunlight is AM1.5G. The sphere is far smaller than the wavelength, and a value for a range is a mean over photon energy. The dip is the lowest clear local minimum from 390 to 750 nm, and its place is only rough.", "r²SCAN misplaces the f levels of La, so the transitions from or to them are unreliable.", "The lowest plasmon is taken as the first energy at which ε₁ rises through zero with an ε₂ under 2, or under 5 if that zero is sharp. The strongest peak of energy loss can lie far higher. Over 8 eV ε₁ often grazes zero, so the plasmon can be many eV wide, and another zero could have counted. Its energy hasn't been tested against measurement."], "values": {"unscreened_plasma_energy_of_free_electrons_eV": 2.62, "least_unscreened_plasma_energy_over_polarisations_eV": 2.4, "polarisation_of_plasmon_and_onset": "in the direction in which the crystal conducts best", "lowest_plasmon_eV": 13.18, "interband_onset_eV": null, "reflectance_percent": {"450 nm": 47, "550 nm": 46, "633 nm": 48, "650 nm": 49}, "permittivity_at_633_nm": {"ε1": 4.2, "ε2": 20}, "dip_in_reflectance": {"wavelength_nm": 500, "reflectance_percent": 45}, "interband_ε2": {"0.5 eV": 26, "0.75 eV": 19, "1 eV": 21, "1.25 eV": 22, "1.5 eV": 24, "2 eV": 19, "3 eV": 17, "5 eV": 8.9}, "colour_CIELAB": {"L*": 74, "a*": 2, "b*": -1, "C*": 2}, "sunlight_absorbed_by_an_opaque_piece_percent": 50, "daylight_through_a_10_nm_film_percent": 26, "width_of_hyperbolic_range_eV": 0.0, "absorption_of_a_small_sphere_in_water_um2_per_um3": {"400 to 700 nm": 12, "700 to 1350 nm": 5.1}, "mean_interband_ε2_from_800_to_2500_nm": 22}, "structure": {"cell": {"a": 9.027, "b": 8.565, "c": 8.674, "beta": 121.19}, "sites": [["La", "4g", 0, 0.2477, 0], ["La", "4i", 0.2468, 0, 0.4972], ["Au", "4i", 0.308, 0, 0.1654], ["Ge", "4i", 0.1985, 0, 0.83], ["Ge", "8j", 0.051, 0.2489, 0.665]], "relaxed_in": "r²SCAN", "starting_structure": "a calculated one from the Alexandria database"}, "ground_state": {"method": "r²SCAN", "program": "dft", "energy_above_hull_meV_per_atom": 0, "magnetic_order": "none"}, "notes_on_the_results": {"notes": ["The free electrons' plasma energy is 2.62 eV (2.9 at 11° from c, 2.5 along b and 2.4 at 20° from a). The plasmon is given for light polarised in the direction in which the crystal conducts best. That polarisation's ε₁ first rises through zero at 0.58 eV, but with an ε₂ of 22 that is too damped to count as a plasmon. The lowest zero that is sharp, or has little loss, is the plasmon at 13.18 eV.", "Up to 8 eV, the mean ε₂ of the transitions between bands has a local peak of 24 at 1.6 eV. For light polarised in the direction in which the crystal conducts best, the ε₂ of the transitions between bands is already over 1 at 0.3 eV, the lowest energy that is looked at, so no onset is given. A clear window, in which it stays under 1 just above the plasmon, is looked for only where the plasmon lies under 5 eV.", "At 633 nm, by axis, ε is 3.2 + 25i along b, 3.8 + 20i at 55° from a and 5.7 + 14i at 24° from c. Depending on the polarisation, the reflectance runs from 35 to 55%, a contrast of 20 points.", "The absorption of a small sphere of it in water has no strong, clear peak between 0.5 and 5 eV, but rises to 55 μm² per μm³ by 5 eV. The sphere's plasmon needs ε₁ near −3.5 and a small ε₂.", "From 2.99 eV to 4.17 eV, ε₁ is negative for one polarisation and positive for another, and that is the widest of several such stretches. But to count as hyperbolic it has to be larger in size than ε₂ in both, and no such range is 0.05 eV wide. Within that stretch it comes nearest at 3.84 eV, where ε is −3.9 + 12i along b and 3.7 + 11i at 5° from a."]}, "run_times": {"this_property": ["r²SCAN single point with independent-particle optics (12 atoms, 200 k-points, 100-point k-mesh for the optics, 212 bands, k·p interpolation between the k-points): 60 s on 16 vCPUs (AMD EPYC)."]}}